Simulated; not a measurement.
{"formula": "BiIn2Se4I", "space_group": "Pnma", "property": "lattice thermal conductivity", "of": {"temperature_K": 600}, "method": {"name": "the phonons' Boltzmann equation with three-phonon, four-phonon and isotope scattering, and wave-like tunnelling between branches, on forces from r²SCAN+rVV10", "program": "The DFT code, phono3py 4.13 and FourPhonon 1.3, with our own scripts for the force constants", "known_error": "In our tests near 300 K, some in PBEsol, crystals that were too anharmonic for this method or had imaginary modes came out at 0.3 to 4 times the measured value."}, "notes": ["The crystal is taken as perfectly ordered, and any mixing of its elements on one kind of site, as in a solid solution, would usually lower the conductivity, and greatly if their masses differ widely.", "An element's sites are numbered in the order in which the structure lists them.", "Wavevectors q are in the reciprocal axes of the conventional cell.", "The vibrations are calculated without spin–orbit coupling, which can shift them with such heavy atoms.", "The remaining notes are on the crystal's structure and ground state.", "Without spin–orbit coupling, the gap in r²SCAN+rVV10 of a compound of Pb, Bi or Po can be far wider than the real one, as it is in PbTe and Bi₂Te₃.", "With spin–orbit coupling a gap in r²SCAN+rVV10 is usually too narrow, so it needn't be nearer the real one than the gap without."], "caution": "Some of these results are doubtful; see the notes after them.", "values": {"conductivity_W_per_m_K": null}, "structure": {"cell": {"a": 13.706, "b": 4.102, "c": 16.82}, "sites": [["Bi", "4c", 0.0392, 0.25, 0.1116], ["In", "4c", 0.243, 0.25, 0.4981], ["In", "4c", 0.3929, 0.25, 0.8624], ["Se", "4c", 0.1074, 0.25, 0.9601], ["Se", "4c", 0.2204, 0.25, 0.3348], ["Se", "4c", 0.3236, 0.25, 0.6426], ["Se", "4c", 0.3854, 0.25, 0.0176], ["I", "4c", 0.0625, 0.25, 0.7226]], "relaxed_in": "r²SCAN+rVV10", "starting_structure": "a calculated one from the Materials Project"}, "ground_state": {"method": "r²SCAN+rVV10", "program": "dft", "energy_above_hull_meV_per_atom": 0, "magnetic_order": "none"}, "notes_on_the_results": {"notes": ["The conductivity isn't settled, since at 600 K the calculated widths of its phonons are on average 10.2% of their frequencies, and we trust this perturbation theory only up to 8%. The fitted force constants give no imaginary phonon.", "Much of the heat would pass by tunnelling between modes, which this method overestimates in a crystal of weakly bound layers, chains or molecules. The solution itself came to 0.40 W/(m K), as a mean over directions. That and the figures below may be far off, and count as no values. In our tests, crystals that were too anharmonic mostly came out at 0.4 to 0.9 times their measured conductivities, but CuI at 4 times. The force constants were fitted to the forces in 46 randomly displaced supercells, with Born charges found by perturbation theory with r²SCAN.", "By direction, the solution came to 0.27 W/(m K) along a, 0.69 along b and 0.24 along c. The lowest isn't settled, since much of it is tunnelling between modes, which this method overestimates across weakly bound layers or chains. The middle principal value, 0.27, may be too high, since 56% of it is tunnelling between modes, which this method overestimates across weakly bound chains or molecules.", "The heat capacity is 1.39 MJ/(m³ K). In displacements as large as classical thermal motion's, the cubic forces are 26% of the harmonic ones. The strongest bonds set that figure, which says little of a loosely held atom. Over all the modes, most of which carry little heat, the phonons' widths are on average 10.2% of their frequencies. Four-phonon collisions make 23% of the scattering of those that carry the heat.", "Half of the heat is carried by phonons below 24 cm⁻¹, and nine tenths below 68, in a spectrum that reaches 224. Half is carried by free paths of over 5.5 nm, in modes that hold 1.1% of the heat capacity. Half is carried by phonons that are faster than 1.2 km/s, and half by those that live longer than 4.7 ps. These medians follow whichever modes still carry the heat, so more scattering can raise them.", "By frequency, in steps of 20 cm⁻¹ from zero, the shares of the heat are 39, 35, 14, 6, 2 and 1%, with 4% above 120. By branch, counted from the lowest at each wavevector, the first 6 carry 17, 20, 13, 4, 8 and 3%, and the other 90 together 36%.", "These are the 8 modes with the largest shares of the heat on this mesh of 195 wavevectors, each with its number of equivalent wavevectors, its frequency, speed and lifetime, and their joint share: branch 3 at q = (0, 1/13, 0), ×2, 20 cm⁻¹, 2.9 km/s, 8.9 ps, 3.0%; branch 2 at q = (0, 0, 1/3), ×2, 9 cm⁻¹, 1.3 km/s, 33 ps, 2.5%; branch 5 at q = (0, 1/13, 1/3), ×4, 23 cm⁻¹, 2.3 km/s, 6.9 ps, 2.4%; branch 3 at q = (1/5, 1/13, 0), ×4, 21 cm⁻¹, 2.6 km/s, 5.7 ps, 2.4%; branch 5 at q = (1/5, 1/13, 1/3), ×8, 24 cm⁻¹, 1.8 km/s, 6.0 ps, 2.3%; branch 2 at q = (1/5, 0, 1/3), ×4, 12 cm⁻¹, 1.4 km/s, 18 ps, 2.3%; branch 2 at q = (1/5, 1/13, 0), ×4, 12 cm⁻¹, 1.5 km/s, 16 ps, 2.1%; branch 2 at q = (0, 1/13, 0), ×2, 9 cm⁻¹, 1.5 km/s, 24 ps, 2.0%. The modes nearest Γ also stand for the longer waves that the mesh misses, so their shares, and those of the lowest frequencies, depend on the mesh. The four-phonon rates are sampled at random, so the lifetime and share of a mode that is scattered mostly that way can be far off.", "It would be 23% higher without four-phonon scattering, the same with one isotope of each element, and 1% lower by relaxation times, which treat every collision as resisting the flow. Tunnelling between modes gives 42% of it, or 0.17 W/(m K), which is left out of the shares of the heat above. Our own correction for the longest sound waves, which phono3py's mesh samples poorly, gives 8% of the conductivity. In grains of 100 nm, whose walls scatter every phonon, it is 0.37 W/(m K), or 92% as much. That includes 0.17 W/(m K) of tunnelling, which was calculated again with the walls' scattering added to the modes' widths. Of the heat in those grains, tunnelling aside, half is carried below 25 cm⁻¹ and nine tenths below 70, and the lowest three branches carry 46%. Tunnelling isn't calculated again for the mean values without four-phonon scattering and with one isotope of each element, but is held at 0.17 W/(m K).", "By the fitted force constants, the lowest optical mode at Γ is 19 cm⁻¹, moving the atoms mostly along b, with 36% of its kinetic energy on Se (10% on Se4), 35% on Bi and 28% on In (16% on In1 and 12% on In2); and the lowest mode of the waves that double the cell, at q = (0, 0, 1/2), is 13 cm⁻¹, moving the atoms mostly along b, with 35% of its kinetic energy on Se, 28% on Bi, 26% on In (14% on In1 and 12% on In2) and 11% on I. Under 40 cm⁻¹ the fit can be off by tens of cm⁻¹, and can hide a weak instability. A mode can be low because its atoms are heavy, so these shares needn't show which atom is held most loosely.", "At 600 K its phonons are strongly damped. Heat then also shifts their frequencies, which is left out, and can change the value by a third or more.", "A separate calculation of its harmonic spectrum, by frozen waves, found no imaginary mode at its own wavevectors.", "The remaining notes are on the crystal's structure and ground state.", "The ground state's band edges weren't searched for again with spin–orbit coupling, so its gap with that may be too wide."]}, "run_times": {"this_property": ["Drawing of randomly displaced supercells: 2 s on 4 vCPUs (Intel Xeon).", "r²SCAN+rVV10 single point, 50 runs: from 12 s (128 atoms, 1 k-point) to 5.1 min (160 atoms, 2×2×2 k-mesh) on 16 vCPUs, summing to 66 min.", "r²SCAN DFPT permittivity and Born charges with their ground state (32 atoms, 20 k-points, 90-point k-mesh for the density and further k-points of its own for the field's response): 7.5 min on 16 vCPUs (Intel Xeon).", "phono3py and FourPhonon, phonon Boltzmann transport with three-phonon scattering and randomly sampled four-phonon processes, after a fit of force constants to given forces (32 atoms, 195 three-phonon q-points): 6.9 min on 16 vCPUs (AMD EPYC).", "Together these used 21 vCPU-hours."]}}